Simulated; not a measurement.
{"formula": "Ba4AuBi2", "space_group": "R-3m", "property": "Bader charges", "method": {"name": "r²SCAN+rVV10, with Bader's analysis of the density", "program": "our DFT code", "known_error": "In our tests on over 100 crystals, our DFT code's and VASP's mean charges of an element differed by 0.01 e in the median, and by about 0.3 e at most, in perchlorates, where our DFT code's match a calculation with all the electrons."}, "notes": ["A Bader charge is not an oxidation state: in a salt it's usually smaller, and in an alloy it also counts how the atoms share the space.", "Our own script averages the atoms' charges, and gives any maximum of the density on a bond between two like atoms of a non-metal or metalloid to those atoms.", "Electrons between the atoms, as in an electride, count as an atom's unless the density has a maximum there.", "The values leave out spin–orbit coupling."], "structure": {"cell": {"a": 5.877, "c": 28.832}, "sites": [["Ba", "6c", 0, 0, 0.1207], ["Ba", "6c", 0, 0, 0.3705], ["Au", "3a", 0, 0, 0], ["Bi", "6c", 0, 0, 0.246]], "relaxed_in": "r²SCAN+rVV10", "starting_structure": "a calculated one from the Alexandria database"}, "values": {"mean_charges_e": {"Ba": 1.2, "Au": -1.14, "Bi": -1.83}, "mean_basin_volumes_Å3": {"Ba": 32.3, "Au": 38.0, "Bi": 60.2}}, "ground_state": {"method": "r²SCAN+rVV10", "program": "our DFT code", "energy_above_hull_meV_per_atom": 62, "magnetic_order": "none"}, "run_times": {"this_property": ["Our DFT code, r²SCAN+rVV10 single point with Bader charges (7 atoms, 338 k-points): 23 s on 4 vCPUs (AMD EPYC)."]}}